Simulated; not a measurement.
{"case": "As in place of Ge or Si at the interface of C49-TiSi₂(010) on Si₀.₅Ge₀.₅(001)", "method": "The results below are calculated by density functional theory, and not measured. Each follows the name of its functional. The learned potential PET-MAD relaxed 359 starting structures. From its lowest and displacements of the best, r²SCAN in our DFT code (PAW, 500 eV, Gaussian smearing of 0.1 eV) relaxed 28 to 0.02 eV/Å on a shifted 3×3 k-mesh, and gave the listed sites' values on 5×5. The slab has a dipole correction. Its two ends are held, at the distance that PET-MAD's relaxation or else the clean cell gave, unless r²SCAN's stress across it was over 0.3 GPa and so reset that. HSE06, also in our DFT code, ran on the whole cell at r²SCAN's structures. Its value is its difference from r²SCAN on 3×3, added to r²SCAN's. Taking that on 2×2 instead moves the energies and shifts that are given by up to 0.04 eV. For 5 of HSE06's sites our DFT code warned that a state with a gap or unpaired electrons might lie lower, which wasn't pursued. Band edges are the bulk crystal's in the same functional, placed in the cell by the potential at its atoms. For the lower density, only each region's lowest site, and any undistorted rival of a distorted one, were relaxed again by r²SCAN in a wider cell, with spin where they had it and values on 3×3. The meshes leave a change of under about 0.03 eV between the densities unresolved. A site has spin only where a moment is given. Nothing has spin–orbit coupling.", "check_against_measurements": "This method failed its check against measurements: r²SCAN missed 14 segregation and partition energies at silicides and germanides by 0.46 eV (root mean square), against 0.28 eV for guessing zero, though nearly all of those rest on one study each and about half weren't at equilibrium. Its shifts at the lowest site missed 22 measured changes in the effective barrier, mostly at unknown densities of dopant, by 0.26 eV, against 0.29 eV for guessing no change, and had the right sign for only 11 of the 15 that were 0.1 eV or more. No measurement tested the segregation energy from the semiconductor's interior, which site is lowest, the barriers themselves, or any value in HSE06 or at the lower density.", "numerical_checks": "In 24 cases at contacts, r²SCAN single points in VASP came within 0.08 eV of our DFT code's for one segregation energy each and any shift, and a finer k-mesh moved those by up to 0.04 eV. A longer search found no lower site for that energy but for a form of Se in Si that only a dense sheet can take. A slab thinner by a fifth moved four dopants' energies at one contact by up to 0.07 eV from the semiconductor's interior and 0.13 eV from the metal's.", "limits": "This is one ordered interface at 0 K, with one dopant atom in each cell. It has no steps, dislocations, vacancies, clusters or second phases, which can dominate a real sample, and nothing tests whether so much of the dopant would dissolve.", "interface": "Calculated figures here are r²SCAN's, unless another method is named. C49-TiSi₂ (space group Cmcm, with a = 3.53, b = 13.52 and c = 3.57 Å before straining) is laid with its (010) face on Si₀.₅Ge₀.₅(001), and its [1 0 1] direction along the semiconductor's [2 1 0]. The semiconductor has r²SCAN's own lattice, and the contact is strained to fit it, by −1.0% both along that direction and across it, with a shear strain of 0.5%. That leaves it under a mean compression of 2.8 GPa, which a relaxed film lacks. That stress raises a dopant's energy inside the contact by about 0.09 eV for each 5 Å³ that it adds, and does the opposite for one that shrinks the crystal. This orientation was picked because it fits a small cell, and needn't be the one in which a real film grows. The SiGe is an ordered stand-in for the random alloy, in which every atom has two Si and two Ge neighbours. The Si₀.₅Ge₀.₅ ends in a plane of 2 Si and 2 Ge, with 1 bond between those atoms. The next plane has 5 Si, and the one over it 5 Ti. The bonds from the semiconductor to the contact, up to 1.2 times the sum of the covalent radii, are 3 Ge–Si of 2.45 to 2.68 Å, 2 Si–Si of 2.37 to 2.39 Å, 2 Si–Ti of 2.64 to 2.83 Å and 2 Ge–Ti of 2.68 to 2.81 Å. The slab has 29 Å of the semiconductor under 17 Å of the contact. The contact's far face is held on the strained crystal's sites, and is bare. Hydrogen closes every bond of the semiconductor's far face. The learned potential PET-MAD searched over where each crystal ends and how the two lie, with single atoms of Ti and Si added or removed, and r²SCAN relaxed 10 of its lowest structures. The lowest of those was taken. Short anneals with that potential then found no lower arrangement of the same atoms, and in r²SCAN another is only 0.16 eV higher. The search may have missed a lower structure, and kept only abrupt ones, so any mixing or further reaction of the two crystals is left out. The structure wasn't compared with a measured one.", "definitions": "The segregation energy is that of the cell with As on the lowest site found at the interface, less that with it on the lowest found in one side's interior, both in place of Ge or Si. It is negative where the dopant prefers the interface, which reaches from about 4.0 Å under the boundary to 4.6 Å over it. The boundary is the height at which Si₀.₅Ge₀.₅, below, meets C49-TiSi₂. The energies in sites count from that lowest site at the interface. Every cell is neutral and has one dopant, so in an interior too the dopants form a sheet. Its carriers can pass to the other side, 1 to 2 nm away, so that reference isn't a bulk crystal's at a set Fermi level. The shift is the doped cell's barrier for electrons less the clean cell's, from the electrostatic potential at the deep atoms of each side, so that it includes any band bending in the first 1 to 2 nm. The barrier for holes changes by as much the other way. A barrier lies between the Fermi level and a band edge of bulk Si₀.₅Ge₀.₅, and is negative where the Fermi level is in that band. As was also tried in place of Ti or as an interstitial, with DFT only where the potential put that near the lowest. Sites that replace different atoms are compared at the chemical potentials that the crystals Si, Ge and TiSi₂ set.", "warnings": ["Some of these results are doubtful; see the notes after them."], "dopant_density_in_1e14_per_cm2": 1.62, "segregation_energy_eV": {"from the interior of Si₀.₅Ge₀.₅": {"r2SCAN": -1.55, "HSE06": -1.57}, "from the interior of C49-TiSi₂": {"r2SCAN": -1.42, "HSE06": -1.36}}, "electron_barrier_shift_eV": {"r2SCAN": 0.09, "HSE06": 0.12}, "lowest_site_at_the_interface": {"relaxed_in": "r2SCAN", "place": "the first atomic layer of C49-TiSi₂", "sort": "in place of Si", "height_over_the_boundary_A": 0.7, "neighbours": "1 Si at 2.32 Å and 4 Ti at 2.61 to 2.67 Å", "replaces_atom": 100}, "partition_energy_eV": {"inside C49-TiSi₂ less inside Si₀.₅Ge₀.₅": {"r2SCAN": -0.13, "HSE06": -0.21}}, "barriers_eV": {"r2SCAN": {"clean": {"for electrons": 0.39, "for holes": 0.2}, "doped": {"for electrons": 0.48, "for holes": 0.11}}, "HSE06": {"clean": {"for electrons": 0.53, "for holes": 0.4}, "doped": {"for electrons": 0.65, "for holes": 0.28}}}, "at_a_lower_density_in_r2SCAN": {"dopant_density_in_1e14_per_cm2": 0.81, "segregation_energy_eV": {"from the interior of Si₀.₅Ge₀.₅": -1.46, "from the interior of C49-TiSi₂": -1.4}, "electron_barrier_shift_eV": 0.05, "neighbours_at_the_interface": "1 Si at 2.32 Å and 4 Ti at 2.61 to 2.68 Å"}, "sites": [{"relaxed_in": "r2SCAN", "place": "the interior of Si₀.₅Ge₀.₅", "sort": "in place of Si", "height_over_the_boundary_A": -14.8, "neighbours": "2 Si at 2.44 to 2.45 Å and 2 Ge at 2.51 Å", "replaces_atom": 47, "counts_as_the_interface": false, "energy_eV": {"r2SCAN": 1.62}, "raises_the_upper_ends_levels_against_the_lowers_by_eV": {"r2SCAN": 0.53}}, {"relaxed_in": "r2SCAN", "place": "the interior of Si₀.₅Ge₀.₅", "sort": "in place of Ge", "height_over_the_boundary_A": -14.8, "neighbours": "2 Si at 2.45 Å and 2 Ge at 2.51 Å", "replaces_atom": 49, "counts_as_the_interface": false, "energy_eV": {"r2SCAN": 1.55, "HSE06": 1.57}, "raises_the_upper_ends_levels_against_the_lowers_by_eV": {"r2SCAN": 0.51}}, {"relaxed_in": "r2SCAN", "place": "the sixth atomic layer of Si₀.₅Ge₀.₅", "sort": "in place of Ge", "height_over_the_boundary_A": -7.8, "neighbours": "2 Si at 2.44 Å and 2 Ge at 2.49 to 2.51 Å", "replaces_atom": 86, "counts_as_the_interface": false, "energy_eV": {"r2SCAN": 1.42}, "raises_the_upper_ends_levels_against_the_lowers_by_eV": {"r2SCAN": 0.45}}, {"relaxed_in": "r2SCAN", "place": "the third atomic layer of Si₀.₅Ge₀.₅", "sort": "in place of Si", "height_over_the_boundary_A": -3.8, "neighbours": "2 Si at 2.39 Å and 2 Ge at 2.49 to 2.55 Å", "replaces_atom": 79, "counts_as_the_interface": true, "energy_eV": {"r2SCAN": 1.1, "HSE06": 1.04}, "electron_barrier_shift_eV": {"r2SCAN": -0.4, "HSE06": -0.47}}, {"relaxed_in": "r2SCAN", "place": "the first atomic layer of Si₀.₅Ge₀.₅", "sort": "in place of Si", "height_over_the_boundary_A": -0.9, "neighbours": "2 Si at 2.40 to 2.42 Å, 1 Ge at 2.47 Å and 1 Ti at 2.71 Å", "replaces_atom": 83, "counts_as_the_interface": true, "energy_eV": {"r2SCAN": 0.59}, "electron_barrier_shift_eV": {"r2SCAN": -0.07}}, {"relaxed_in": "r2SCAN", "place": "the first atomic layer of C49-TiSi₂", "sort": "in place of Si", "height_over_the_boundary_A": 0.7, "neighbours": "1 Si at 2.32 Å and 4 Ti at 2.61 to 2.67 Å", "replaces_atom": 100, "counts_as_the_interface": true, "energy_eV": {"r2SCAN": 0.0, "HSE06": 0.0}, "electron_barrier_shift_eV": {"r2SCAN": 0.09, "HSE06": 0.12}}, {"relaxed_in": "r2SCAN", "place": "the first atomic layer of C49-TiSi₂", "sort": "in place of Si", "height_over_the_boundary_A": 0.8, "neighbours": "1 Si at 2.47 Å and 4 Ti at 2.52 to 2.70 Å", "replaces_atom": 106, "counts_as_the_interface": true, "energy_eV": {"r2SCAN": 0.21}, "electron_barrier_shift_eV": {"r2SCAN": 0.07}}, {"relaxed_in": "r2SCAN", "place": "the first atomic layer of C49-TiSi₂", "sort": "in place of Si", "height_over_the_boundary_A": 0.8, "neighbours": "1 Ge at 2.40 Å and 4 Ti at 2.58 to 2.65 Å", "replaces_atom": 124, "counts_as_the_interface": true, "energy_eV": {"r2SCAN": 0.08, "HSE06": 0.09}, "electron_barrier_shift_eV": {"r2SCAN": 0.1, "HSE06": 0.13}}, {"relaxed_in": "r2SCAN", "place": "the first atomic layer of C49-TiSi₂", "sort": "in place of Si", "height_over_the_boundary_A": 0.8, "neighbours": "4 Ti at 2.52 to 2.66 Å and 1 Ge at 2.55 Å", "replaces_atom": 112, "counts_as_the_interface": true, "energy_eV": {"r2SCAN": 0.2}, "electron_barrier_shift_eV": {"r2SCAN": 0.04}}, {"relaxed_in": "r2SCAN", "place": "the interior of C49-TiSi₂", "sort": "in place of Si", "height_over_the_boundary_A": 10.4, "neighbours": "4 Si at 2.55 Å and 4 Ti at 2.65 to 2.66 Å", "replaces_atom": 147, "counts_as_the_interface": false, "energy_eV": {"r2SCAN": 1.44}}, {"relaxed_in": "r2SCAN", "place": "the interior of C49-TiSi₂", "sort": "in place of Si", "height_over_the_boundary_A": 10.4, "neighbours": "4 Si at 2.55 Å and 4 Ti at 2.65 to 2.66 Å", "replaces_atom": 148, "counts_as_the_interface": false, "energy_eV": {"r2SCAN": 1.42, "HSE06": 1.36}}], "change_in_an_electrons_potential_energy": {"about": "In r²SCAN, with the dopant on that lowest site: the median over the other atoms in slices of 4 Å, against the deep atoms of Si₀.₅Ge₀.₅.", "height_over_the_boundary_A": [-29, -26, -22, -18, -13, -10, -6, -2, 3, 7, 10, 14, 17], "eV": [0.0, 0.0, 0.0, 0.0, 0.0, 0.0, 0.0, 0.01, -0.04, -0.08, -0.08, -0.09, -0.09]}, "structures": {"about": "Cartesian positions in Å, both relaxed in r²SCAN. The doped one has the lowest site at the interface, and began from PET-MAD's relaxed structure. Atoms count from 1.", "cell": [[5.5488, 5.5488, 0.0], [-5.5488, 5.5488, 0.0], [0.0, 0.0, 61.5649]], "boundary_z": 37.86, "held_atoms": [1, 2, 3, 5, 17, 18, 19, 21, 33, 34, 35, 36, 37, 38, 39, 40, 141, 143, 144, 149, 151, 152, 157, 159, 160, 165, 167, 168, 173, 175, 176], "clean": ["Si -1.582 3.877 7.877", "Ge 1.146 6.705 7.832", "Si -0.002 8.294 9.186", "Si -1.340 6.912 10.558", "Ge -2.709 5.556 9.133", "Ge -4.159 4.162 10.533", "Si -0.030 11.051 11.935", "Si -1.361 9.669 13.323", "Ge -2.748 8.291 11.929", "Ge 1.350 1.354 13.316", "Si -0.029 2.739 14.712", "Si 4.187 6.904 16.099", "Ge 2.804 5.519 14.704", "Ge 1.355 4.133 16.095", "Si -0.030 5.520 17.485", "Ge -2.745 2.747 17.486", "Si -1.583 9.426 7.876", "Ge 1.146 1.156 7.832", "Si -0.001 2.745 9.186", "Si -1.340 1.363 10.557", "Ge 2.839 5.557 9.132", "Ge 1.390 4.162 10.533", "Si -0.029 5.502 11.935", "Si -1.361 4.120 13.323", "Ge 2.800 8.291 11.928", "Ge 1.351 6.903 13.316", "Si -0.029 8.288 14.711", "Si -1.362 6.904 16.097", "Ge -2.745 5.518 14.704", "Ge 1.355 9.681 16.096", "Si -0.030 11.068 17.487", "Ge -2.745 8.295 17.484", "H -2.648 2.873 7.648", "H -1.130 4.266 6.517", "H 0.110 5.599 7.601", "H 1.552 7.171 6.435", "H -2.649 8.422 7.647", "H -1.129 9.815 6.517", "H -5.438 5.599 7.603", "H 1.552 1.621 6.434", "Si -1.361 4.136 18.875", "Ge 1.353 6.910 18.874", "Si -0.031 8.298 20.265", "Si -1.362 6.913 21.655", "Ge -2.745 5.525 20.263", "Ge 1.354 9.689 21.651", "Si 5.518 5.531 23.037", "Si -1.360 9.697 24.429", "Ge -2.746 8.302 23.046", "Ge 1.349 1.367 24.432", "Si -0.033 2.757 25.822", "Si -1.364 1.373 27.217", "Ge 2.805 5.535 25.821", "Ge 1.354 4.148 27.205", "Si -0.034 5.550 28.578", "Ge -2.742 2.758 28.618", "Si -1.362 9.683 18.875", "Ge 1.354 1.362 18.874", "Si -0.029 2.751 20.263", "Si -1.362 1.365 21.648", "Ge 2.802 5.523 20.263", "Ge 1.354 4.139 21.656", "Si -0.031 5.529 23.046", "Si -1.365 4.140 24.431", "Ge -2.745 2.753 23.038", "Ge 1.356 6.920 24.431", "Si -0.026 8.314 25.817", "Si -1.363 6.923 27.187", "Ge -2.753 5.525 25.819", "Ge 1.352 9.695 27.227", "Si 5.511 5.539 28.615", "Ge -2.743 8.301 28.581", "Si -1.349 4.174 29.978", "Ge 1.338 6.918 29.994", "Si -0.038 8.316 31.386", "Si -1.367 6.929 32.778", "Ge -2.742 5.541 31.379", "Ge 1.355 9.706 32.771", "Si -0.046 0.081 34.066", "Si 4.239 4.278 35.501", "Ge -2.695 8.297 34.242", "Ge 1.319 1.363 35.595", "Si 0.000 2.793 37.016", "Ge 2.780 5.544 36.977", "Si -1.378 9.682 29.986", "Ge 1.362 1.386 29.989", "Si -0.005 2.806 31.364", "Si -1.366 1.388 32.647", "Ge 2.767 5.500 31.374", "Ge 1.348 4.147 32.866", "Si -0.097 5.554 34.225", "Si -1.397 4.051 35.541", "Ge 2.817 8.243 34.088", "Ge 1.342 6.957 35.579", "Si 0.414 8.819 36.805", "Ge -3.251 5.007 36.818", "Ti 1.372 9.676 39.329", "Ti -0.823 8.578 43.480", "Si 1.387 9.680 44.101", "Si -0.865 8.562 38.808", "Si 0.834 8.005 41.447", "Si -0.272 10.240 41.442", "Ti -3.046 7.458 39.523", "Ti 0.282 0.792 43.486", "Si -3.049 7.454 44.080", "Si 0.173 0.846 38.847", "Si -3.610 5.803 41.442", "Si 0.833 2.465 41.477", "Ti -0.785 3.019 39.524", "Ti 2.491 7.469 43.488", "Si -0.835 3.016 44.086", "Si 2.590 7.430 38.870", "Si 4.160 6.902 41.475", "Si -2.504 3.566 41.447", "Ti 3.556 5.240 39.526", "Ti 1.388 4.129 43.513", "Si 3.609 5.245 44.085", "Si 1.386 4.123 38.400", "Si 3.037 3.569 41.476", "Si 1.943 5.793 41.482", "Ti 0.274 6.353 39.535", "Ti -1.952 5.231 43.478", "Si 0.273 6.354 44.080", "Si -1.919 5.229 38.910", "Si -0.261 4.691 41.480", "Si -1.388 6.906 41.473", "Ti -3.608 5.793 46.298", "Si -0.280 10.235 45.687", "Ti 3.052 3.575 46.294", "Si 0.834 2.462 45.677", "Ti -0.277 4.685 46.294", "Si -2.495 3.575 45.687", "Ti 4.161 6.905 46.295", "Si 1.940 5.799 45.677", "Ti 0.832 8.016 46.297", "Si -1.388 6.904 45.679", "Ti -0.278 10.235 50.282", "Si -3.607 5.796 50.946", "Si 1.387 9.679 48.298", "Si 0.278 0.801 48.299", "Ti -3.052 7.461 53.073", "Si 0.277 0.802 52.583", "Si -3.607 5.796 55.065", "Si 0.832 2.467 55.065", "Ti 0.832 2.466 50.280", "Si 3.051 3.576 50.946", "Si -3.052 7.460 48.296", "Si 1.387 4.131 48.296", "Ti 3.606 5.241 53.073", "Si 1.387 4.131 52.585", "Si 3.051 3.577 55.065", "Si 1.942 5.796 55.065", "Ti -2.498 3.576 50.282", "Si -0.278 4.686 50.946", "Si -0.832 3.021 48.296", "Si -1.941 5.240 48.298", "Ti 0.277 6.351 53.073", "Si -1.943 5.241 52.583", "Si -0.278 4.686 55.065", "Si -1.388 6.906 55.065", "Ti 1.942 5.795 50.280", "Si 4.161 6.905 50.946", "Si 3.606 5.241 48.296", "Si 2.496 7.460 48.298", "Ti -0.833 3.022 53.073", "Si 2.496 7.461 52.583", "Si 4.161 6.906 55.065", "Si -2.498 3.576 55.065", "Ti -1.388 6.905 50.281", "Si 0.832 8.015 50.946", "Si 0.277 6.350 48.295", "Si -0.834 8.570 48.298", "Ti 1.387 9.680 53.073", "Si -0.833 8.570 52.583", "Si 0.832 8.016 55.065", "Si -0.278 10.235 55.065"], "doped": ["Si -1.582 3.877 7.808", "Ge 1.146 6.705 7.763", "Si -0.002 8.294 9.117", "Si -1.347 6.919 10.488", "Ge -2.709 5.556 9.064", "Ge -4.166 4.170 10.462", "Si -0.037 11.062 11.863", "Si -1.374 9.686 13.250", "Ge -2.756 8.301 11.857", "Ge 1.337 1.371 13.243", "Si -0.044 2.759 14.638", "Si 4.167 6.929 16.024", "Ge 2.790 5.538 14.630", "Ge 1.336 4.158 16.020", "Si -0.050 5.548 17.409", "Ge -2.766 2.774 17.409", "Si -1.583 9.426 7.808", "Ge 1.146 1.156 7.763", "Si -0.001 2.745 9.117", "Si -1.347 1.370 10.487", "Ge 2.839 5.557 9.064", "Ge 1.383 4.170 10.462", "Si -0.037 5.513 11.864", "Si -1.375 4.136 13.250", "Ge 2.793 8.301 11.857", "Ge 1.338 6.920 13.243", "Si -0.043 8.308 14.637", "Si -1.382 6.929 16.022", "Ge -2.759 5.537 14.630", "Ge 1.336 9.707 16.020", "Si -0.050 11.096 17.410", "Ge -2.766 8.323 17.407", "H -2.648 2.873 7.579", "H -1.130 4.266 6.448", "H 0.110 5.599 7.533", "H 1.552 7.171 6.366", "H -2.649 8.422 7.578", "H -1.129 9.815 6.448", "H -5.438 5.599 7.534", "H 1.552 1.621 6.366", "Si -1.387 4.170 18.796", "Ge 1.326 6.944 18.797", "Si -0.058 8.335 20.186", "Si -1.395 6.956 21.575", "Ge -2.772 5.562 20.184", "Ge 1.321 9.732 21.571", "Si 5.484 5.578 22.955", "Si -1.400 9.750 24.344", "Ge -2.781 8.348 22.964", "Ge 1.310 1.420 24.350", "Si -0.074 2.812 25.740", "Si -1.411 1.433 27.132", "Ge 2.764 5.589 25.737", "Ge 1.309 4.209 27.123", "Si -0.081 5.619 28.488", "Ge -2.794 2.822 28.530", "Si -1.388 9.717 18.797", "Ge 1.328 1.396 18.796", "Si -0.056 2.788 20.183", "Si -1.395 1.408 21.567", "Ge 2.774 5.560 20.183", "Ge 1.320 4.182 21.575", "Si -0.065 5.574 22.964", "Si -1.404 4.191 24.348", "Ge -2.778 2.798 22.956", "Ge 1.317 6.972 24.347", "Si -0.067 8.370 25.728", "Si -1.408 6.986 27.097", "Ge -2.794 5.579 25.734", "Ge 1.304 9.755 27.139", "Si 5.463 5.600 28.527", "Ge -2.787 8.362 28.495", "Si -1.406 4.251 29.880", "Ge 1.285 6.987 29.911", "Si -0.092 8.389 31.305", "Si -1.432 7.011 32.696", "Ge -2.796 5.611 31.296", "Ge 1.300 9.777 32.694", "Si -0.093 0.193 33.959", "Si 4.145 4.409 35.346", "Ge -2.781 8.373 34.155", "Ge 1.242 1.451 35.542", "Si -0.102 2.864 36.966", "Ge 2.693 5.601 36.929", "Si -1.427 9.749 29.899", "Ge 1.311 1.451 29.899", "Si -0.061 2.886 31.253", "Si -1.417 1.475 32.539", "Ge 2.715 5.567 31.287", "Ge 1.278 4.217 32.765", "Si -0.162 5.624 34.126", "Si -1.453 4.128 35.452", "Ge 2.777 8.311 34.000", "Ge 1.288 7.016 35.470", "Si 0.325 8.931 36.565", "Ge -3.283 5.099 36.750", "Ti 1.393 9.640 39.452", "Ti -0.820 8.555 43.507", "Si 1.400 9.665 44.090", "As -0.799 8.518 38.557", "Si 0.852 7.989 41.478", "Si -0.257 10.210 41.475", "Ti -3.003 7.453 39.493", "Ti 0.293 0.780 43.487", "Si -3.041 7.438 44.088", "Si 0.246 0.823 38.964", "Si -3.588 5.772 41.446", "Si 0.854 2.445 41.465", "Ti -0.790 3.002 39.499", "Ti 2.507 7.447 43.495", "Si -0.820 3.002 44.091", "Si 2.601 7.389 38.826", "Si 4.180 6.878 41.468", "Si -2.485 3.554 41.465", "Ti 3.594 5.187 39.503", "Ti 1.402 4.114 43.506", "Si 3.620 5.229 44.089", "Si 1.354 4.143 38.360", "Si 3.060 3.552 41.470", "Si 1.960 5.775 41.466", "Ti 0.277 6.349 39.518", "Ti -1.928 5.218 43.492", "Si 0.289 6.335 44.087", "Si -1.940 5.208 38.800", "Si -0.255 4.673 41.469", "Si -1.376 6.888 41.476", "Ti -3.598 5.783 46.301", "Si -0.266 10.222 45.686", "Ti 3.062 3.564 46.300", "Si 0.844 2.451 45.686", "Ti -0.268 4.672 46.300", "Si -2.486 3.563 45.685", "Ti 4.171 6.893 46.300", "Si 1.953 5.784 45.684", "Ti 0.842 8.004 46.301", "Si -1.377 6.890 45.684", "Ti -0.273 10.229 50.284", "Si -3.604 5.791 50.947", "Si 1.394 9.671 48.299", "Si 0.285 0.793 48.301", "Ti -3.052 7.461 53.073", "Si 0.279 0.801 52.585", "Si -3.607 5.796 55.065", "Si 0.832 2.467 55.065", "Ti 0.836 2.461 50.283", "Si 3.054 3.572 50.947", "Si -3.045 7.451 48.299", "Si 1.395 4.122 48.299", "Ti 3.606 5.241 53.073", "Si 1.388 4.130 52.584", "Si 3.051 3.577 55.065", "Si 1.942 5.796 55.065", "Ti -2.493 3.571 50.284", "Si -0.275 4.682 50.947", "Si -0.825 3.012 48.299", "Si -1.934 5.231 48.300", "Ti 0.277 6.351 53.073", "Si -1.941 5.240 52.584", "Si -0.278 4.686 55.065", "Si -1.388 6.906 55.065", "Ti 1.947 5.790 50.283", "Si 4.165 6.902 50.948", "Si 3.614 5.232 48.299", "Si 2.503 7.452 48.300", "Ti -0.833 3.022 53.073", "Si 2.498 7.460 52.584", "Si 4.161 6.906 55.065", "Si -2.498 3.576 55.065", "Ti -1.383 6.900 50.284", "Si 0.835 8.011 50.947", "Si 0.284 6.341 48.298", "Si -0.827 8.561 48.300", "Ti 1.387 9.680 53.073", "Si -0.831 8.570 52.584", "Si 0.832 8.016 55.065", "Si -0.278 10.235 55.065"]}, "notes_on_the_results": {"warnings": ["On some of the other sites r²SCAN's Fermi level reaches a band edge, which limits their shifts.", "In r²SCAN a site about halfway to the interior of Si₀.₅Ge₀.₅ differs from the like site there by −0.13 eV, so that reference depends on its depth or its neighbours."]}, "run_times": ["r²SCAN relaxation in our DFT code, 31 runs (176 to 177 atoms): 302 to 902 s each on 16 vCPUs (AMD EPYC).", "search of the dopant's sites with the learned potential PET-MAD (176 atoms): 1,112 s on 16 vCPUs (AMD EPYC).", "r²SCAN single point in our DFT code, 30 runs (2 to 176 atoms): 5 to 688 s each on 16 vCPUs (AMD EPYC).", "HSE06 single point in our DFT code, 6 runs (176 atoms): 439 to 660 s each on 60 vCPUs (AMD EPYC, Intel Xeon).", "HSE06 single point in our DFT code, 6 runs (176 atoms): 143 to 220 s each on 32 vCPUs (AMD EPYC).", "HSE06 single point in our DFT code, 2 runs (2 atoms): 6 to 7 s each on 16 vCPUs (AMD EPYC).", "r²SCAN relaxation in our DFT code, 5 runs (352 atoms): 294 to 655 s each on 32 vCPUs (AMD EPYC).", "r²SCAN single point in our DFT code, 4 runs (352 atoms): 255 to 644 s each on 32 vCPUs (AMD EPYC).", "r²SCAN band edges of a bulk crystal in our DFT code, 2 runs (4 atoms): 8 to 9 s each on 16 vCPUs (AMD EPYC).", "HSE06 band edges of a bulk crystal in our DFT code (4 atoms): 20 s on 16 vCPUs (AMD EPYC)."]}